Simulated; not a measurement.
{"formula": "Sr2NiAuSn4", "space_group": "Amm2", "property": "optical response and colour of a metal", "method": {"name": "r²SCAN", "program": "dft", "known_error": "In our tests on 21 metals, its reflectance near 633 nm missed the measured one by 4 percentage points in the median, but by 19 to 28 in copper, TiN and AuAl₂, and in an earlier test by 38 in VN."}, "notes": ["The spectrum is that of independent particles, without local fields or spin–orbit coupling. The free electrons' damping isn't calculated, but taken as 0.1 eV. The transitions between bands are smeared by 0.1 eV, and their lifetimes, which would smooth peaks and dips, are left out.", "A reflectance is a flat surface's at normal incidence, and the colour is that of its mirror reflection in daylight. They and ε are means over polarisations. The film is free-standing and has that mean ε, and the sunlight is AM1.5G. The sphere is far smaller than the wavelength, and a value for a range is a mean over photon energy. The dip is the lowest clear local minimum from 390 to 750 nm, and its place is only rough.", "The lowest plasmon is taken as the first energy at which ε₁ rises through zero with an ε₂ under 2, or under 5 if that zero is sharp. The strongest peak of energy loss can lie far higher. Over 8 eV ε₁ often grazes zero, so the plasmon can be many eV wide, and another zero could have counted. Its energy hasn't been tested against measurement."], "values": {"unscreened_plasma_energy_of_free_electrons_eV": 4.29, "least_unscreened_plasma_energy_over_polarisations_eV": 3.26, "polarisation_of_plasmon_and_onset": "along a", "lowest_plasmon_eV": 12.29, "interband_onset_eV": null, "reflectance_percent": {"450 nm": 48, "550 nm": 45, "633 nm": 46, "650 nm": 47}, "permittivity_at_633_nm": {"ε1": 2.1, "ε2": 15}, "dip_in_reflectance": {"wavelength_nm": 540, "reflectance_percent": 45}, "interband_ε2": {"0.5 eV": 40, "0.75 eV": 28, "1 eV": 18, "1.25 eV": 15, "1.5 eV": 15, "2 eV": 15, "3 eV": 15, "5 eV": 6.5}, "colour_CIELAB": {"L*": 73, "a*": 2, "b*": -2, "C*": 3}, "sunlight_absorbed_by_an_opaque_piece_percent": 46, "daylight_through_a_10_nm_film_percent": 30, "width_of_hyperbolic_range_eV": 0.0, "absorption_of_a_small_sphere_in_water_um2_per_um3": {"400 to 700 nm": 16, "700 to 1350 nm": 8.4}, "mean_interband_ε2_from_800_to_2500_nm": 22}, "structure": {"cell": {"a": 4.563, "b": 4.648, "c": 19.539}, "sites": [["Sr", "2a", 0, 0, 0], ["Sr", "2b", 0.5, 0, 0.2177], ["Ni", "2a", 0, 0, 0.791], ["Au", "2b", 0.5, 0, 0.438], ["Sn", "2a", 0, 0, 0.3531], ["Sn", "2a", 0, 0, 0.6614], ["Sn", "2b", 0.5, 0, 0.575], ["Sn", "2b", 0.5, 0, 0.8531]], "relaxed_in": "r²SCAN", "starting_structure": "a calculated one from the Open Quantum Materials Database"}, "ground_state": {"method": "r²SCAN", "program": "dft", "energy_above_hull_meV_per_atom": 15, "magnetic_order": "none"}, "notes_on_the_results": {"notes": ["The free electrons' plasma energy is 4.29 eV (4.8 along a, 4.7 along b and 3.3 along c). The plasmon is given for light polarised along a, where the crystal conducts best. That polarisation's ε₁ first rises through zero at 1.52 eV, but with an ε₂ of 17 that is too damped to count as a plasmon. The lowest zero that is sharp, or has little loss, is the plasmon at 12.29 eV.", "For light polarised along a, the ε₂ of the transitions between bands is already over 1 at 0.3 eV, the lowest energy that is looked at, so no onset is given. A clear window, in which it stays under 1 just above the plasmon, is looked for only where the plasmon lies under 5 eV.", "At 633 nm, depending on the polarisation, it reflects 46% along a, 41% along b and 51% along c, a contrast of 9 points by the unrounded values.", "The absorption of a small sphere of it in water has no strong, clear peak between 0.5 and 5 eV, but rises to 79 μm² per μm³ by 5 eV. The sphere's plasmon needs ε₁ near −3.5 and a small ε₂.", "From 2.61 eV to 3.34 eV, ε₁ is negative for one polarisation and positive for another, and that is the widest of several such stretches. But to count as hyperbolic it has to be larger in size than ε₂ in both, and no such range is 0.05 eV wide. Within that stretch it comes nearest at 2.85 eV, where ε is −3.6 + 17i along a, 1.6 + 13i along b and 4.1 + 19i along c."]}, "run_times": {"this_property": ["r²SCAN single point with independent-particle optics (8 atoms, 320 k-points, 160-point k-mesh for the optics, 131 bands, k·p interpolation between the k-points): 1.9 min on 4 vCPUs (AMD EPYC)."]}}